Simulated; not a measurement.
{"formula": "Na2Ag2HfSe4", "space_group": "C2/m", "property": "orbital make-up of the electronic states", "method": {"name": "r²SCAN, with Löwdin's projections of the states", "program": "our DFT code", "known_error": "In our tests on 61 crystals, our DFT code and VASP agreed within 0.05 eV on a centre and 1 point on a share nine times in ten, but another choice of orbitals often changes a share by 10 to 60% of itself, and typically moves a centre by 0.1 eV, or by 0.3 for an early metal's d and 0.7 for a metal's p."}, "notes": ["Our DFT code projects the states on free atoms' orbitals, made orthogonal by Löwdin's method, and our own script averages over energy, so counts and shares are approximate.", "A shell's centre is the mean energy of the middle 80% of its filled states, over all its element's atoms, and its marks are the means around their 10% and 90% points. Its count includes its share of the bonds, so a formally empty shell has one too.", "Energies are from the valence-band top, and states are counted down to −12 eV, or −17 for Hf 5d and Se 4p. A shell may have gaps between its marks, so its centre is a mean and needn't be a level. Weight in a distant band can pull a mark far out, and the centre too.", "The shares of the highest filled and the lowest empty state are means over any states that are degenerate with them. Those within 0.3 eV can differ, since a flatter band nearby can outweigh that state.", "The rest of the states lies in shells that aren't named, such as most elements' outer s, or in no orbital, as between the atoms. Most metals' empty p shells aren't projected on, so their neighbours' counts and shares take in part of that weight.", "These states are calculated without spin–orbit coupling, which would split Hf 5d and Se 4p.", "The remaining notes are on the crystal's structure and ground state.", "r²SCAN puts Cu's and Ag's filled d levels too high, so such a compound's gap is typically 0.6 to 1.1 eV too narrow, and can close."], "structure": {"cell": {"a": 15.444, "b": 3.983, "c": 7.71, "beta": 117.86}, "sites": [["Na", "4i", 0.1508, 0, 0.554], ["Ag", "4i", 0.3214, 0, 0.0463], ["Hf", "2a", 0, 0, 0], ["Se", "4i", 0.1987, 0, 0.2128], ["Se", "4i", 0.49, 0, 0.748]], "relaxed_in": "r²SCAN", "starting_structure": "a calculated one from the Alexandria database"}, "values": {"filled_shells": {"Ag 4d": {"electrons_per_atom": 9.8, "centre_eV": -4.13, "lower_mark_eV": -5.2, "upper_mark_eV": -2.2}, "Hf 5d": {"electrons_per_atom": 2.6, "centre_eV": null, "lower_mark_eV": null, "upper_mark_eV": -1.7}, "Se 4p": {"electrons_per_atom": 4.9, "centre_eV": -2.89, "lower_mark_eV": -5.0, "upper_mark_eV": -0.9}}, "shares_within_0.3_eV_of_the_valence_band_top_percent": {"Se 4p": 82, "Ag 4d": 14, "Hf 5d": 2, "the rest": 2}, "shares_within_0.3_eV_of_the_conduction_band_bottom_percent": {"Hf 5d": 78, "Se 4p": 10, "Ag 4d": 1, "the rest": 11}, "shares_of_the_highest_filled_state_percent": {"Se 4p": 85, "Ag 4d": 14, "the rest": 1}, "shares_of_the_lowest_empty_state_percent": {"Hf 5d": 82, "Se 4p": 7, "Ag 4d": 1, "the rest": 11}}, "ground_state": {"method": "r²SCAN", "program": "our DFT code", "energy_above_hull_meV_per_atom": 73, "magnetic_order": "none"}, "notes_on_the_results": {"notes": ["Part of Hf 5d lies far down, among the s bands, which pull its lower mark down to −10.5 eV, and can pull its centre too, which comes out at −3.83 eV, so neither is given as a value."]}, "run_times": {"this_property": ["Our DFT code, r²SCAN single point with density of states (9 atoms, 320 k-points, 1,800-point k-mesh for the density of states): 67 s on 16 vCPUs (Intel Xeon)."]}}